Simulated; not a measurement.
{"formula": "Y3ZnGa2", "space_group": "P-3m1", "property": "optical response and colour of a metal", "method": {"name": "r²SCAN", "program": "dft", "known_error": "In our tests on 21 metals, its reflectance near 633 nm missed the measured one by 4 percentage points in the median, but by 19 to 28 in copper, TiN and AuAl₂, and in an earlier test by 38 in VN."}, "notes": ["The spectrum is that of independent particles, without local fields or spin–orbit coupling. The free electrons' damping isn't calculated, but taken as 0.1 eV. The transitions between bands are smeared by 0.1 eV, and their lifetimes, which would smooth peaks and dips, are left out.", "A reflectance is a flat surface's at normal incidence, and the colour is that of its mirror reflection in daylight. They and ε are means over polarisations. The film is free-standing and has that mean ε, and the sunlight is AM1.5G. The sphere is far smaller than the wavelength, and a value for a range is a mean over photon energy.", "The lowest plasmon is taken as the first energy at which ε₁ rises through zero with an ε₂ under 2, or under 5 if that zero is sharp. The strongest peak of energy loss can lie far higher. Over 8 eV ε₁ often grazes zero, so the plasmon can be many eV wide, and another zero could have counted. Its energy hasn't been tested against measurement."], "values": {"unscreened_plasma_energy_of_free_electrons_eV": 3.2, "least_unscreened_plasma_energy_over_polarisations_eV": 3.14, "polarisation_of_plasmon_and_onset": "none, as they are those of the mean ε", "lowest_plasmon_eV": 13.45, "interband_onset_eV": null, "reflectance_percent": {"450 nm": 60, "550 nm": 58, "633 nm": 58, "650 nm": 59}, "permittivity_at_633_nm": {"ε1": 1.0, "ε2": 28}, "interband_ε2": {"0.5 eV": 17, "0.75 eV": 7.2, "1 eV": 15, "1.25 eV": 26, "1.5 eV": 34, "2 eV": 27, "3 eV": 15, "5 eV": 5.8}, "colour_CIELAB": {"L*": 81, "a*": 1, "b*": -1, "C*": 2}, "sunlight_absorbed_by_an_opaque_piece_percent": 43, "daylight_through_a_10_nm_film_percent": 17, "width_of_hyperbolic_range_eV": 0.0, "absorption_of_a_small_sphere_in_water_um2_per_um3": {"400 to 700 nm": 12, "700 to 1350 nm": 3.2}, "mean_interband_ε2_from_800_to_2500_nm": 19}, "structure": {"cell": {"a": 5.037, "c": 12.349}, "sites": [["Y", "2c", 0, 0, 0.25], ["Y", "2d", "1/3", "2/3", 0.0822], ["Y", "2d", "1/3", "2/3", 0.5824], ["Zn", "2d", "1/3", "2/3", 0.8322], ["Ga", "1a", 0, 0, 0], ["Ga", "1b", 0, 0, 0.5], ["Ga", "2d", "1/3", "2/3", 0.3274]], "relaxed_in": "r²SCAN", "starting_structure": "a calculated one from the Alexandria database"}, "ground_state": {"method": "r²SCAN", "program": "dft", "energy_above_hull_meV_per_atom": 56, "magnetic_order": "none"}, "notes_on_the_results": {"notes": ["The free electrons' plasma energy is 3.20 eV (3.1 across c and 3.3 along c). The mean ε₁ first rises through zero at 0.73 eV, but with an ε₂ of 10 that is too damped to count as a plasmon. The lowest zero that is sharp, or has little loss, is the plasmon at 13.45 eV.", "Up to 8 eV, the mean ε₂ of the transitions between bands has local peaks of 35 at 1.6 eV, 5.9 at 5.1 eV and 7.2 at 6.3 eV. It is already over 1 at 0.3 eV, the lowest energy that is looked at, so no onset is given. A clear window, in which it stays under 1 just above the plasmon, is looked for only where the plasmon lies under 5 eV.", "Between 0.5 and 5 eV, a small sphere of it in water absorbs with its most prominent peak at 4.60 eV, where its cross-section for each volume is 104 μm² per μm³ and ε is −3.2 + 4.5i. The sphere's plasmon needs ε₁ near −3.5 and a small ε₂."]}, "run_times": {"this_property": ["r²SCAN single point with independent-particle optics (12 atoms, 243 k-points, 181 bands, k·p interpolation between the k-points): 2.0 min on 4 vCPUs (AMD EPYC)."]}}